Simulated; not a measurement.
{"formula": "La3Pd8Au", "space_group": "R3m", "property": "optical response and colour of a metal", "method": {"name": "r²SCAN", "program": "dft", "known_error": "In our tests on 21 metals, its reflectance near 633 nm missed the measured one by 4 percentage points in the median, but by 19 to 28 in copper, TiN and AuAl₂, and in an earlier test by 38 in VN."}, "notes": ["The spectrum is that of independent particles, without local fields or spin–orbit coupling. The free electrons' damping isn't calculated, but taken as 0.1 eV. The transitions between bands are smeared by 0.1 eV, and their lifetimes, which would smooth peaks and dips, are left out.", "A reflectance is a flat surface's at normal incidence, and the colour is that of its mirror reflection in daylight. They and ε are means over polarisations. The film is free-standing and has that mean ε, and the sunlight is AM1.5G. The sphere is far smaller than the wavelength, and a value for a range is a mean over photon energy.", "r²SCAN misplaces the f levels of La, so the transitions from or to them are unreliable.", "The lowest plasmon is taken as the first energy at which ε₁ rises through zero with an ε₂ under 2, or under 5 if that zero is sharp. The strongest peak of energy loss can lie far higher. Over 8 eV ε₁ often grazes zero, so the plasmon can be many eV wide, and another zero could have counted. Its energy hasn't been tested against measurement."], "values": {"unscreened_plasma_energy_of_free_electrons_eV": 1.97, "least_unscreened_plasma_energy_over_polarisations_eV": 1.72, "polarisation_of_plasmon_and_onset": "across c", "lowest_plasmon_eV": 9.84, "interband_onset_eV": null, "reflectance_percent": {"450 nm": 51, "550 nm": 53, "633 nm": 52, "650 nm": 53}, "permittivity_at_633_nm": {"ε1": 4.1, "ε2": 21}, "interband_ε2": {"0.5 eV": 40, "0.75 eV": 46, "1 eV": 29, "1.25 eV": 30, "1.5 eV": 31, "2 eV": 21, "3 eV": 16, "5 eV": 8.6}, "colour_CIELAB": {"L*": 78, "a*": -2, "b*": 1, "C*": 2}, "sunlight_absorbed_by_an_opaque_piece_percent": 45, "daylight_through_a_10_nm_film_percent": 21, "width_of_hyperbolic_range_eV": 0.0, "absorption_of_a_small_sphere_in_water_um2_per_um3": {"400 to 700 nm": 13, "700 to 1350 nm": 4.0}, "mean_interband_ε2_from_800_to_2500_nm": 35}, "structure": {"cell": {"a": 5.453, "c": 27.008}, "sites": [["La", "3a", 0, 0, 0], ["La", "3a", 0, 0, 0.1316], ["La", "3a", 0, 0, 0.5244], ["Pd", "3a", 0, 0, 0.3222], ["Pd", "3a", 0, 0, 0.8224], ["Pd", "9b", 0.1667, 0.8333, 0.406], ["Pd", "9b", 0.1684, 0.8316, 0.9051], ["Au", "3a", 0, 0, 0.6431]], "relaxed_in": "r²SCAN", "starting_structure": "a calculated one from the Alexandria database"}, "ground_state": {"method": "r²SCAN", "program": "dft", "energy_above_hull_meV_per_atom": 28, "magnetic_order": "none"}, "notes_on_the_results": {"notes": ["The free electrons' plasma energy is 1.97 eV (2.1 across c and 1.7 along c). The plasmon is given for light polarised across c, where the crystal conducts best. That polarisation's ε₁ first rises through zero at 0.24 eV, but with an ε₂ of 62 that is too damped to count as a plasmon. The lowest zero that is sharp, or has little loss, is the plasmon at 9.84 eV.", "Up to 8 eV, the mean ε₂ of the transitions between bands has a local peak of 47 at 0.6 eV. For light polarised across c, the ε₂ of the transitions between bands is already over 1 at 0.3 eV, the lowest energy that is looked at, so no onset is given. A clear window, in which it stays under 1 just above the plasmon, is looked for only where the plasmon lies under 5 eV.", "The absorption of a small sphere of it in water has no strong, clear peak between 0.5 and 5 eV, but rises to 62 μm² per μm³ by 5 eV. The sphere's plasmon needs ε₁ near −3.5 and a small ε₂.", "From 2.28 eV to 2.60 eV, ε₁ is negative for one polarisation and positive for another, and that is the widest of several such stretches. But to count as hyperbolic it has to be larger in size than ε₂ in both, and no such range is 0.05 eV wide. Within that stretch it comes nearest at 2.39 eV, where ε is 2.8 + 21i across c and −2.7 + 20i along c."]}, "run_times": {"this_property": ["r²SCAN single point with independent-particle optics (12 atoms, 256 k-points, 243 bands, k·p interpolation between the k-points): 7.5 min on 4 vCPUs (Intel Xeon)."]}}